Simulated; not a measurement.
{"material": "amorphous Sc₂Si₂O₇ on monolayer MoS₂", "family": "amorphous insulators on monolayer channels", "design": {"channel": "MoS2", "host": "Si", "guest": "Sc", "share": 0.5, "nitrogen": 0}, "what": "one periodic stack of amorphous Sc₂Si₂O₇ and monolayer MoS₂, with two interfaces", "formula": "Mo12Sc22H8O81S24Si22", "method": "A stack is periodic, with one perfect trigonal prismatic sheet of 12 formula units between the two faces of a film of the insulator. The film was melted and quenched alone by the learned potential PET-MAD, with every mass set to 25 u, and four hydrogens on each face, which extra anions balance (two H₂O in an oxide). Restraints kept it within 21 Å, the anions apart, and each hydrogen on an anion near its face. That potential, with D3's dispersion, laid the sheet on the film and set the stack's height. Then r²SCAN+rVV10 relaxed its atoms for up to about eight steps at Γ, and r²SCAN at one other k-point lined up the sheet and the film's middle by the potentials at their atoms. The insulator's edges are medians over 6 cells of the glass alone, which PET-MAD quenched and r²SCAN relaxed. They are from PBE0 with 1/ε∞ of exact exchange, in one snapshot of PET-MAD's zero-point and 300 K vibrations. The sheet is cut from the 2H crystal, as r²SCAN+rVV10 relaxes that. Its edges are the free sheet's in HSE06, each moved as spin–orbit coupling moves r²SCAN's. The code is our DFT code, but for the crystal, the spin–orbit shifts and the glass's ε∞, which are VASP's.", "check_against_measurements": {"summary": "This method failed its check, against 20 barriers for holes by photoemission on MoS₂ and WS₂ of one or more layers. A change of insulator was 1.31 eV off (root mean square), where 0.5 was allowed and predicting no change gives 1.28. The values were 1.0 eV off, and the worst, one each of TiO₂ and ZnO, 2.5 eV. Three changes of channel on silica were 0.95 eV off, against 0.57. Six conduction edges by internal photoemission were from 0.4 eV too low to 1.4 eV too high. These figures are from before hydrogen was tethered to the anions in the melt. The channel's gap, which the barrier for electrons subtracts, is unchecked, as are the density, the permittivity and the bonds.", "properties": {}}, "caveats": ["The barriers rest on the dipoles of the film's faces, which the potential and the assumed amount of hydrogen set, and the standard errors leave that out. The potential feels no long-range field, and nothing keeps a film unpolarised. So a stack's barriers are for the film's middle, between faces whose own can differ by 2 eV. An insulator that is grown on a sheet may meet it quite differently, and its screening of the sheet's gap isn't included.", "A stack has a gap if r²SCAN gives it over 0.3 eV at its one k-point. The others are averaged in, and the mean is unsound if they are the majority.", "By our own rule, a cell is partly crystallised if its cations' strongest Bragg peak is over half a perfect crystal's. Glassy ones have 0.15 to 0.4 of it, and some lie between.", "The hybrid's gaps of these glasses can miss those of real films by about 2 eV either way. Silica's is 9.9 eV against a measured 8.9 (Afanas'ev and Stesmans, 2000).", "The quick quench leaves defects in some films, such as molecules of water, or silicon with under four anions."], "against_photoemission": "This very pair wasn't compared. In the check's SiO₂ on monolayer MoS₂, the insulator's conduction edge over the channel's valence edge is 1.41 eV above one group's measured value. In the check's SiO₂ on multilayer MoS₂, the insulator's conduction edge over the channel's valence edge is 0.97 eV above one group's measured value. This design may miss by another amount.", "this_stack": {"electron_barrier_ev": 3.123, "hole_barrier_ev": 2.249, "r2scan_gap_at_one_k_point_ev": 2.142}, "mean_of_all_stacks": {"electron_barrier_ev": 2.617, "hole_barrier_ev": 2.756, "percent_with_a_gap": 100.0}, "partly_crystallised": false, "strongest_bragg_peak_of_the_cations": 0.298, "closest_pair_across_without_hydrogen": {"atoms": "S–O", "angstrom": 3.0}, "hydrogens_on_no_anion": 0, "quench_ps": 14.1, "structure_from_learned_potential": {"lattice_angstrom": [[11.0, 0.0, 0.0], [-5.5, 9.526, 0.0], [0.0, 0.0, 27.31]], "sites_fractional": [["Mo", 0.1689, 0.6812, 0.0567], ["S", 0.8369, 0.3481, 0.9991], ["S", 0.835, 0.3472, 0.1129], ["Mo", 0.3357, 0.0135, 0.0558], ["S", 0.0031, 0.6812, 0.9996], ["S", 0.0018, 0.6809, 0.1134], ["Mo", 0.1685, 0.1796, 0.0562], ["S", 0.8355, 0.8469, 0.9994], ["S", 0.835, 0.8462, 0.1132], ["Mo", 0.3357, 0.5145, 0.0564], ["S", 0.0009, 0.1795, 0.9998], ["S", 0.0023, 0.1805, 0.1133], ["Mo", 0.5018, 0.8466, 0.0563], ["S", 0.1687, 0.5156, 1.0], ["S", 0.169, 0.5143, 0.1135], ["Mo", 0.5034, 0.3484, 0.0553], ["S", 0.1681, 0.0131, 0.9993], ["S", 0.1694, 0.0138, 0.113], ["Mo", 0.6686, 0.68, 0.0561], ["S", 0.3351, 0.3474, 0.9993], ["S", 0.3364, 0.3472, 0.1126], ["Mo", 0.8347, 0.0127, 0.0565], ["S", 0.5021, 0.6805, 0.9994], ["S", 0.5026, 0.6807, 0.1132], ["Mo", 0.6694, 0.1806, 0.0555], ["S", 0.3354, 0.8461, 0.9993], ["S", 0.336, 0.8479, 0.1132], ["Mo", 0.8356, 0.5143, 0.0561], ["S", 0.5027, 0.1805, 0.9985], ["S", 0.5035, 0.1832, 0.1114], ["Mo", 0.002, 0.8468, 0.0564], ["S", 0.6699, 0.515, 0.9988], ["S", 0.6681, 0.5137, 0.1128], ["Mo", 0.0024, 0.3476, 0.0564], ["S", 0.6687, 0.0128, 0.9993], ["S", 0.668, 0.0141, 0.1131], ["O", 0.1897, 0.2354, 0.65], ["O", 0.3418, 0.0659, 0.5558], ["O", 0.5255, 0.7009, 0.8319], ["O", 0.2749, 0.6112, 0.2589], ["O", 0.8068, 0.467, 0.2367], ["O", 0.5247, 0.3938, 0.3016], ["O", 0.2549, 0.4044, 0.5725], ["Sc", 0.9403, 0.3461, 0.6072], ["Sc", 0.8475, 0.5147, 0.6826], ["O", 0.2137, 0.6079, 0.7324], ["Si", 0.4322, 0.9907, 0.425], ["O", 0.2847, 0.4891, 0.3782], ["O", 0.5945, 0.6177, 0.5152], ["O", 0.4951, 0.0964, 0.4715], ["Si", 0.8965, 0.0486, 0.4303], ["O", 0.0953, 0.0575, 0.5541], ["Sc", 0.6247, 0.3669, 0.768], ["Sc", 0.5466, 0.1775, 0.5509], ["O", 0.8166, 0.8824, 0.4192], ["O", 0.8791, 0.1695, 0.7423], ["O", 0.0544, 0.7689, 0.4131], ["Si", 0.8187, 0.0056, 0.6434], ["O", 0.033, 0.1237, 0.3934], ["O", 0.5754, 0.1611, 0.2971], ["Si", 0.6792, 0.5347, 0.5007], ["O", 0.0333, 0.5615, 0.5748], ["O", 0.7234, 0.5667, 0.4448], ["O", 0.4902, 0.9284, 0.8245], ["O", 0.5328, 0.9646, 0.3884], ["Sc", 0.1696, 0.5256, 0.5313], ["Si", 0.503, 0.2953, 0.6626], ["Sc", 0.1403, 0.2343, 0.5224], ["O", 0.4465, 0.8878, 0.2719], ["Sc", 0.3467, 0.9455, 0.6214], ["Sc", 0.4709, 0.5186, 0.3436], ["Sc", 0.0337, 0.8509, 0.6545], ["O", 0.6423, 0.4139, 0.6912], ["O", 0.136, 0.8746, 0.4992], ["O", 0.2626, 0.748, 0.6485], ["Si", 0.1437, 0.7705, 0.46], ["O", 0.0703, 0.4052, 0.8238], ["Si", 0.1452, 0.6487, 0.6859], ["Sc", 0.2857, 0.6089, 0.4322], ["O", 0.4176, 0.2273, 0.7157], ["O", 0.0184, 0.4771, 0.6729], ["O", 0.3339, 0.436, 0.8317], ["Si", 0.6475, 0.9787, 0.5542], ["Si", 0.8871, 0.563, 0.5819], ["O", 0.72, 0.1455, 0.5368], ["Si", 0.5293, 0.711, 0.4937], ["O", 0.6236, 0.8759, 0.5087], ["O", 0.7455, 0.9494, 0.5914], ["Si", 0.7205, 0.0322, 0.7386], ["O", 0.3074, 0.0214, 0.2972], ["O", 0.5121, 0.1775, 0.6301], ["O", 0.1914, 0.189, 0.314], ["Sc", 0.7016, 0.1188, 0.3509], ["Si", 0.2857, 0.5101, 0.7191], ["O", 0.1484, 0.081, 0.7461], ["O", 0.849, 0.3885, 0.442], ["O", 0.797, 0.1178, 0.42], ["O", 0.8345, 0.4315, 0.7528], ["O", 0.1033, 0.1789, 0.8309], ["O", 0.6094, 0.2783, 0.3896], ["O", 0.5906, 0.505, 0.8003], ["Si", 0.2815, 0.0697, 0.7286], ["O", 0.8828, 0.6599, 0.6266], ["Sc", 0.8398, 0.7067, 0.3925], ["O", 0.4676, 0.7087, 0.3267], ["O", 0.1189, 0.6194, 0.4758], ["Si", 0.493, 0.0512, 0.79], ["O", 0.6997, 0.9573, 0.6858], ["Sc", 0.2156, 0.3068, 0.4131], ["O", 0.5972, 0.0713, 0.7432], ["Sc", 0.459, 0.2583, 0.4489], ["O", 0.8194, 0.5885, 0.5342], ["O", 0.1493, 0.3573, 0.904], ["Si", 0.6, 0.8701, 0.8298], ["O", 0.4287, 0.5665, 0.7487], ["Sc", 0.1748, 0.8774, 0.3515], ["O", 0.0015, 0.3232, 0.542], ["O", 0.9096, 0.1764, 0.644], ["Si", 0.352, 0.7356, 0.2999], ["O", 0.2759, 0.2329, 0.4725], ["O", 0.2413, 0.9835, 0.6776], ["O", 0.3413, 0.0509, 0.3949], ["Sc", 0.9805, 0.0326, 0.3276], ["O", 0.6629, 0.6695, 0.3572], ["Si", 0.7819, 0.39, 0.3904], ["O", 0.8274, 0.3219, 0.3436], ["Si", 0.1732, 0.9708, 0.5478], ["O", 0.8136, 0.5296, 0.3586], ["O", 0.7776, 0.9968, 0.3292], ["O", 0.336, 0.998, 0.7685], ["O", 0.2382, 0.7435, 0.3352], ["Sc", 0.9814, 0.3788, 0.7515], ["Sc", 0.714, 0.4, 0.2961], ["Sc", 0.6315, 0.8254, 0.375], ["O", 0.9302, 0.9592, 0.663], ["O", 0.6871, 0.9374, 0.88], ["O", 0.1572, 0.3569, 0.7356], ["Sc", 0.8677, 0.2498, 0.482], ["O", 0.7024, 0.9237, 0.7819], ["O", 0.9541, 0.1148, 0.4836], ["O", 0.5072, 0.9629, 0.5788], ["O", 0.1388, 0.864, 0.5941], ["Si", 0.3026, 0.3823, 0.626], ["O", 0.1724, 0.4119, 0.4669], ["O", 0.4058, 0.3396, 0.3896], ["O", 0.5808, 0.3623, 0.5105], ["O", 0.7918, 0.4041, 0.6077], ["Si", 0.4763, 0.5531, 0.804], ["Sc", 0.4206, 0.2122, 0.3382], ["Sc", 0.0589, 0.1612, 0.7023], ["O", 0.3165, 0.5102, 0.6614], ["O", 0.5076, 0.7041, 0.4343], ["O", 0.556, 0.2057, 0.812], ["O", 0.9908, 0.8649, 0.3351], ["Si", 0.4404, 0.0306, 0.2682], ["O", 0.0375, 0.7036, 0.7028], ["O", 0.3096, 0.8313, 0.4408], ["O", 0.3685, 0.6536, 0.5103], ["Si", 0.1722, 0.3398, 0.8464], ["O", 0.432, 0.0717, 0.2118], ["O", 0.4499, 0.3802, 0.6283], ["H", 0.2223, 0.2209, 0.2811], ["H", 0.1755, 0.5729, 0.2559], ["H", 0.826, 0.5073, 0.2047], ["H", 0.4977, 0.0702, 0.1891], ["H", 0.1321, 0.1455, 0.8022], ["H", 0.0438, 0.4452, 0.8503], ["H", 0.2185, 0.3611, 0.9266], ["H", 0.7689, 0.9291, 0.8855]]}, "structure_after_r2scan": {"lattice_angstrom": [[11.0, 0.0, 0.0], [-5.5, 9.526, 0.0], [0.0, 0.0, 27.31]], "sites_fractional": [["Mo", 0.1419, 0.7102, 0.0587], ["S", 0.8091, 0.3771, 0.0014], ["S", 0.8086, 0.377, 0.1156], ["Mo", 0.3088, 0.0439, 0.0587], ["S", 0.9755, 0.7108, 0.0016], ["S", 0.9753, 0.71, 0.116], ["Mo", 0.1415, 0.2099, 0.0591], ["S", 0.8087, 0.8774, 0.0018], ["S", 0.8086, 0.8767, 0.1162], ["Mo", 0.3087, 0.5444, 0.059], ["S", 0.9744, 0.2093, 0.002], ["S", 0.9754, 0.2105, 0.1163], ["Mo", 0.4749, 0.8768, 0.0588], ["S", 0.142, 0.5437, 0.0016], ["S", 0.1418, 0.5439, 0.1162], ["Mo", 0.4763, 0.3776, 0.0585], ["S", 0.1418, 0.0438, 0.0017], ["S", 0.1424, 0.0435, 0.1162], ["Mo", 0.6418, 0.7104, 0.0589], ["S", 0.3089, 0.3772, 0.0024], ["S", 0.3093, 0.3774, 0.116], ["Mo", 0.8086, 0.0437, 0.0592], ["S", 0.4752, 0.7105, 0.0016], ["S", 0.4753, 0.7106, 0.1162], ["Mo", 0.6418, 0.2106, 0.0585], ["S", 0.3087, 0.8771, 0.0015], ["S", 0.3077, 0.8764, 0.1158], ["Mo", 0.8088, 0.5439, 0.0585], ["S", 0.4753, 0.2104, 0.0013], ["S", 0.4755, 0.212, 0.1154], ["Mo", 0.9755, 0.8771, 0.0589], ["S", 0.6425, 0.5445, 0.0014], ["S", 0.6423, 0.5438, 0.116], ["Mo", 0.9756, 0.3769, 0.0588], ["S", 0.642, 0.0434, 0.0017], ["S", 0.6414, 0.044, 0.1159], ["O", 0.1972, 0.2274, 0.6502], ["O", 0.3478, 0.0567, 0.555], ["O", 0.537, 0.695, 0.8318], ["O", 0.2801, 0.6017, 0.2592], ["O", 0.8207, 0.4578, 0.237], ["O", 0.5342, 0.3849, 0.3008], ["O", 0.2606, 0.3965, 0.5725], ["Sc", 0.9477, 0.3377, 0.6055], ["Sc", 0.8532, 0.5059, 0.6811], ["O", 0.2184, 0.5996, 0.7318], ["Si", 0.4396, 0.9836, 0.4236], ["O", 0.292, 0.4799, 0.3771], ["O", 0.6015, 0.6099, 0.5146], ["O", 0.5022, 0.0911, 0.4699], ["Si", 0.9064, 0.0403, 0.4288], ["O", 0.1034, 0.0509, 0.5536], ["Sc", 0.6292, 0.357, 0.7669], ["Sc", 0.5523, 0.1675, 0.5488], ["O", 0.8256, 0.8735, 0.4189], ["O", 0.8867, 0.1636, 0.7416], ["O", 0.0634, 0.7621, 0.4118], ["Si", 0.8256, 0.9988, 0.6429], ["O", 0.0413, 0.1145, 0.3911], ["O", 0.5828, 0.1507, 0.2971], ["Si", 0.6854, 0.5263, 0.5002], ["O", 0.0404, 0.5537, 0.5739], ["O", 0.7241, 0.552, 0.4436], ["O", 0.4966, 0.9208, 0.8238], ["O", 0.5417, 0.9565, 0.3881], ["Sc", 0.1776, 0.5191, 0.5298], ["Si", 0.5091, 0.286, 0.6617], ["Sc", 0.1513, 0.2283, 0.5214], ["O", 0.4557, 0.8767, 0.2713], ["Sc", 0.3534, 0.9378, 0.6202], ["Sc", 0.4799, 0.5095, 0.3432], ["Sc", 0.0397, 0.8429, 0.6533], ["O", 0.6482, 0.4052, 0.6903], ["O", 0.1414, 0.8662, 0.4982], ["O", 0.2692, 0.7406, 0.6479], ["Si", 0.1518, 0.7634, 0.459], ["O", 0.0744, 0.3999, 0.823], ["Si", 0.151, 0.6407, 0.6849], ["Sc", 0.2919, 0.6008, 0.4302], ["O", 0.4247, 0.2177, 0.715], ["O", 0.0246, 0.4688, 0.6721], ["O", 0.3381, 0.433, 0.8323], ["Si", 0.6546, 0.9701, 0.5531], ["Si", 0.8943, 0.5554, 0.5807], ["O", 0.7283, 0.137, 0.5359], ["Si", 0.5359, 0.7028, 0.4928], ["O", 0.6319, 0.8682, 0.5074], ["O", 0.7516, 0.9409, 0.5909], ["Si", 0.728, 0.027, 0.7382], ["O", 0.3146, 0.009, 0.2936], ["O", 0.5182, 0.1681, 0.6294], ["O", 0.202, 0.1762, 0.3121], ["Sc", 0.7102, 0.1107, 0.3506], ["Si", 0.2918, 0.5027, 0.7189], ["O", 0.1558, 0.0739, 0.746], ["O", 0.8571, 0.3804, 0.4414], ["O", 0.8063, 0.109, 0.419], ["O", 0.8394, 0.4223, 0.7514], ["O", 0.1087, 0.1753, 0.8305], ["O", 0.6186, 0.2705, 0.3882], ["O", 0.5921, 0.4928, 0.7999], ["Si", 0.2873, 0.0606, 0.7278], ["O", 0.8895, 0.6516, 0.6256], ["Sc", 0.8475, 0.6977, 0.3918], ["O", 0.4775, 0.6995, 0.3262], ["O", 0.1258, 0.6116, 0.4744], ["Si", 0.4982, 0.0428, 0.7893], ["O", 0.7065, 0.9519, 0.6854], ["Sc", 0.2222, 0.2981, 0.4123], ["O", 0.6056, 0.0675, 0.7431], ["Sc", 0.4729, 0.2575, 0.4469], ["O", 0.8275, 0.5823, 0.533], ["O", 0.1493, 0.3517, 0.9037], ["Si", 0.6075, 0.8638, 0.8296], ["O", 0.4344, 0.561, 0.7489], ["Sc", 0.182, 0.8678, 0.3495], ["O", 0.0096, 0.3158, 0.5405], ["O", 0.9174, 0.1695, 0.6432], ["Si", 0.3612, 0.726, 0.3], ["O", 0.2879, 0.2284, 0.4716], ["O", 0.2467, 0.9752, 0.6766], ["O", 0.3485, 0.0407, 0.3921], ["Sc", 0.988, 0.0234, 0.3253], ["O", 0.6725, 0.6615, 0.3565], ["Si", 0.791, 0.3821, 0.3896], ["O", 0.8371, 0.3134, 0.3433], ["Si", 0.1794, 0.9625, 0.5469], ["O", 0.823, 0.5218, 0.3579], ["O", 0.7869, 0.9885, 0.3288], ["O", 0.3414, 0.9872, 0.7673], ["O", 0.2508, 0.7353, 0.3368], ["Sc", 0.9885, 0.3735, 0.7505], ["Sc", 0.722, 0.3899, 0.296], ["Sc", 0.6404, 0.8169, 0.3745], ["O", 0.9363, 0.9516, 0.6628], ["O", 0.6917, 0.9323, 0.8801], ["O", 0.1642, 0.3496, 0.7357], ["Sc", 0.8765, 0.2409, 0.4807], ["O", 0.7097, 0.9191, 0.7817], ["O", 0.9677, 0.1101, 0.4814], ["O", 0.5139, 0.9544, 0.5772], ["O", 0.1449, 0.8553, 0.5931], ["Si", 0.3089, 0.3741, 0.6258], ["O", 0.1817, 0.4054, 0.4661], ["O", 0.4111, 0.3287, 0.3874], ["O", 0.5883, 0.3545, 0.5108], ["O", 0.7995, 0.3965, 0.6067], ["Si", 0.4815, 0.5458, 0.8041], ["Sc", 0.423, 0.2011, 0.3355], ["Sc", 0.0656, 0.1538, 0.7024], ["O", 0.3234, 0.5023, 0.6613], ["O", 0.5138, 0.693, 0.4333], ["O", 0.5573, 0.1965, 0.8117], ["O", 0.9976, 0.8563, 0.3342], ["Si", 0.4515, 0.0205, 0.267], ["O", 0.0433, 0.6952, 0.7018], ["O", 0.3182, 0.8251, 0.4407], ["O", 0.3765, 0.6475, 0.51], ["Si", 0.176, 0.3358, 0.8463], ["O", 0.4563, 0.0654, 0.2099], ["O", 0.4561, 0.3716, 0.6275], ["H", 0.2288, 0.2007, 0.2783], ["H", 0.1794, 0.5552, 0.2603], ["H", 0.8253, 0.4936, 0.2047], ["H", 0.5313, 0.0682, 0.1907], ["H", 0.1387, 0.1415, 0.8023], ["H", 0.0489, 0.443, 0.8488], ["H", 0.2186, 0.3604, 0.9272], ["H", 0.7627, 0.9109, 0.89]]}, "definitions": "The barrier for holes is the channel's valence edge less the insulator's, and that for electrons is the insulator's conduction edge less the channel's. By our own rule, the glass's valence edge passes over one filled level for every 20 anions, which in oxides usually puts it 0.2 to 0.7 eV under the highest, and with nitrogen can put it further. Its conduction edge passes over up to as many empty levels that are spread over fewer than ten atoms.", "run_times": ["r²SCAN and HSE06 on the channel in our DFT code, 2 runs (3 to 12 atoms): 8 to 30 s each on 16 vCPUs (AMD EPYC, Intel Xeon).", "melt, quench and vibrations of the glass with PET-MAD, 6 runs (110 atoms): 1,724 to 2,504 s each on 4 vCPUs (AMD EPYC).", "r²SCAN relaxation of the glass in our DFT code, 6 runs (110 atoms): 144 to 370 s each on 16 vCPUs (AMD EPYC, Intel Xeon).", "levels of the glass in our DFT code, once with HSE06 and twice with dielectric-dependent PBE0, 6 runs (110 atoms): 204 to 1,012 s each on 16 vCPUs (AMD EPYC).", "melt and quench of the film with PET-MAD, 16 runs (133 atoms): 1,835 to 2,863 s each on 4 vCPUs (AMD EPYC).", "relaxation of the sheet on the film with PET-MAD and D3, 16 runs (169 atoms): 465 to 629 s each on 4 vCPUs (AMD EPYC).", "r²SCAN+rVV10 relaxation of the stack in our DFT code, 16 runs (169 atoms): 57 to 307 s each on 16 vCPUs (AMD EPYC, Intel Xeon)."]}